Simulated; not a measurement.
{"formula": "Ba2AgO2Cl", "space_group": "R-3m", "property": "orbital make-up of the electronic states", "method": {"name": "r²SCAN+rVV10, with Löwdin's projections of the states", "program": "our DFT code", "known_error": "In our tests on 61 crystals, our DFT code and VASP agreed within 0.05 eV on a centre and 1 point on a share nine times in ten, but another choice of orbitals often changes a share by 10 to 60% of itself, and typically moves a centre by 0.1 eV, or by 0.3 for an early metal's d and 0.7 for a metal's p."}, "notes": ["Our DFT code projects the states on free atoms' orbitals, made orthogonal by Löwdin's method, and our own script averages over energy, so counts and shares are approximate.", "A shell's centre is the mean energy of the middle 80% of its filled states, over all its element's atoms, and its marks are the means around their 10% and 90% points. Its count includes its share of the bonds, so a formally empty shell has one too.", "What a shell has below the lowest energy that is counted, as in the 2s bands of N, O and F, is left out, so its count can be short.", "Energies are from the valence-band top, and states are counted down to −12 eV, or −17 for Ba 5p. A shell may have gaps between its marks, so its centre is a mean and needn't be a level. Weight in a distant band can pull a mark far out, and the centre too.", "The shares of the highest filled and the lowest empty state are means over any states that are degenerate with them. Those within 0.3 eV can differ, since a flatter band nearby can outweigh that state.", "The empty d shell of Ba is projected on for the shares, and not for the counts.", "The d shell of Ba is wide enough to take in part of the neighbours' states, so its weight in the filled states can be too high.", "These states are calculated without spin–orbit coupling, which would split Ba 5p.", "The remaining notes are on the crystal's structure and ground state.", "r²SCAN+rVV10 puts Cu's and Ag's filled d levels too high, so such a compound's gap is typically 0.8 to 1.5 eV too narrow, and can close."], "caution": "Some of these results are doubtful; see the notes after them.", "structure": {"cell": {"a": 4.23, "c": 29.702}, "sites": [["Ag", "3a", 0, 0, 0], ["Ba", "6c", 0, 0, 0.2416], ["O", "6c", 0, 0, 0.068], ["Cl", "3b", 0, 0, 0.5]], "relaxed_in": "r²SCAN+rVV10", "starting_structure": "a calculated one, made by putting other elements into a structure from the Materials Project or the Crystallography Open Database and relaxing it with the learned potential PET-OMat"}, "values": {"filled_shells": {"Ag 4d": {"electrons_per_atom": 9.6, "centre_eV": -2.77, "lower_mark_eV": -3.9, "upper_mark_eV": -0.7}, "Ba 5p": {"electrons_per_atom": 5.9, "centre_eV": -11.01, "lower_mark_eV": -11.3, "upper_mark_eV": -10.0}, "O 2p": {"electrons_per_atom": 5.3, "centre_eV": -1.47, "lower_mark_eV": -4.1, "upper_mark_eV": -0.2}, "Cl 3p": {"electrons_per_atom": 5.8, "centre_eV": -3.13, "lower_mark_eV": -3.5, "upper_mark_eV": -2.8}}, "shares_within_0.3_eV_of_the_valence_band_top_percent": {"O 2p": 65, "Ag 4d": 23, "Ba 5d": 6, "Cl 3p": 1, "the rest": 5}, "shares_within_0.3_eV_of_the_conduction_band_bottom_percent": {"Ba 5d": 42, "O 2p": 10, "Ag 4d": 3, "Cl 3p": 2, "the rest": 43}, "shares_of_the_highest_filled_state_percent": {"O 2p": 68, "Ag 4d": 21, "Ba 5d": 4, "Cl 3p": 1, "the rest": 5}, "shares_of_the_lowest_empty_state_percent": {"Ba 5d": 56, "O 2p": 7, "the rest": 38}}, "ground_state": {"method": "r²SCAN+rVV10", "program": "our DFT code", "energy_above_hull_meV_per_atom": 21, "magnetic_order": "none"}, "notes_on_the_results": {"notes": ["The highest energy at which Ba 5p holds most of the states is −10.41 eV, and the next band begins 6.05 eV above that.", "The rest of the states lies in shells that aren't named, such as most elements' outer s, or in no orbital, as between the atoms. At the conduction-band bottom it is so large that the named shells are a poor description. Most metals' empty p shells aren't projected on, so their neighbours' counts and shares take in part of that weight."]}, "run_times": {"this_property": ["Our DFT code, r²SCAN+rVV10 single point with density of states, 2 runs (6 atoms, 7×7×7 k-mesh, 15×15×15 k-mesh for the density of states): 22 s each on 16 vCPUs (Intel Xeon).", "Of these, the runs added for the analysis of the shells (methods run: r²SCAN+rVV10) used 5.9 vCPU-minutes.", "Of these, the runs added for the analysis of the band edges (methods run: r²SCAN+rVV10) used 5.9 vCPU-minutes.", "A calculation may also rest on runs that weren't added for it."]}}